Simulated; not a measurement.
{"title": "SiH₂Cl₂(g) → SiH₂Cl* + Cl*, at an adatom and the nearest rest atom (bare Si and bare Si) on Si(111)-2×2 with adatoms", "sort": "dissociative adsorption", "process": "epitaxy on Si from the vapour, or its doping, pretreatment or contamination", "equation": "SiH₂Cl₂(g) → SiH₂Cl* + Cl*", "surface": "Si(111)-2×2 with adatoms: one adatom over a second-layer atom (the T4 site) and one rest atom in each 2×2 unit, as a model of the clean face's larger reconstruction. It is clean. The site is an adatom and the nearest rest atom (Si and Si), which are bare. In the equation, * marks a group on the surface.", "molecules": ["dichlorosilane"], "series": [{"series": "dissociative adsorption, as the reaction changes (crystal: Si; face: (111)-2×2 with adatoms; cover of the other sites: none; at an adatom and the nearest rest atom (bare Si and bare Si))", "what_changes": "the reaction", "here": "SiH₂Cl₂(g) → SiH₂Cl* + Cl*"}, {"series": "dissociative adsorption, as the crystal changes (reaction: SiH₂Cl₂(g) → SiH₂Cl* + Cl*; face: (111)-2×2 with adatoms; cover of the other sites: none; site: an adatom and the nearest rest atom)", "what_changes": "the crystal", "here": "Si, at an adatom and the nearest rest atom (bare Si and bare Si)"}], "method": {"slab": "The slab has 8 atomic layers, and was built at the bulk's r²SCAN+rVV10 lattice constants. Its lowest two layers are held, as is the underside's ending of H. The top's reconstruction and cover were chosen, and weren't tested against others. For this record DFT relaxed all but the 36 held atoms of the slab's 111 (Si₉₉H₁₂), in a periodic cell of 13.31 by 13.31 Å at 60° (1.54 nm²) that is 30 Å high.", "dft": "Plane-wave PAW DFT in our DFT code, with a cutoff of 510 eV (around which the plane waves fade out), a 2×2 mesh of k-points shifted from Γ by 0.5 and 0.5 of a step, Gaussian smearing of 0.02 eV and a dipole correction. Each gas is one molecule in a box, at the same cutoff. Structures were converged on r²SCAN+rVV10's own forces, to 0.03 eV/Å unless a doubt says otherwise, by our optimiser, in which a learned potential only chooses the next point. Each energy is then a single point with a search for lower electronic states, magnetic ones included. The values in HSE06-D3(BJ), rev-vdW-DF2 and RPBE are such single points on r²SCAN+rVV10's structures, and not those methods' own minima or saddles. RPBE has no dispersion term, so can put a state that dispersion binds, as it does a large adsorbed molecule, far too high.", "search": "Paths were searched with the potential PET-MAD (PET-MAD-S 1.6, learned from r²SCAN without spin), with D3(BJ) added. From 4 choices of reacting atoms it relaxed 111 poses with the bonds half made, tried to climb from 16 of them to saddles, and drove the bonds from 10 other starts, and found 10 paths, repeats included. The choices were of these sorts: SiH₂Cl goes to the Si adatom and Cl to the Si rest atom; SiH₂Cl goes to the Si rest atom and Cl to the Si adatom. 2 of the lowest paths were then tried in DFT. The record gives one that runs downhill from the gas if there is one, and otherwise the lowest, preferring those without side reactions. Each saddle has a negative curvature in DFT, and was followed down on both sides. A lower path, or another reaction altogether, may exist. Any barrier between the gas and the path's start wasn't searched for in DFT.", "zero_point_terms": "They are harmonic, from the vibrations of 14 atoms at and around the reacting bonds, with all the others held. Each is for r²SCAN+rVV10's own states, and needn't suit a method whose value is between others.", "warnings": "The optimiser's points go through the program's interface for dynamics, which can warn of a trajectory's energy whenever the search jumps to an unrelated structure. A real change of electronic state at a given structure shows against its single point, and is then listed as a doubt."}, "known_errors": ["This sort of step missed our check against measurements. Against 3 measured activation energies of hydrides' and HCl's sticking on Si(001) and Ge(001), with zero-point terms added and the lowest of our mechanisms for each, r²SCAN+rVV10 was off by 0.33 eV on average (98% of their mean size), and too low in each. On the same structures the error was 0.26 eV (77%) in HSE06-D3(BJ), 0.21 eV (62%) in rev-vdW-DF2, 0.19 eV (57%) in RPBE. An apparent activation energy of sticking is only a rough measure of the saddle's energy from the gas.", "In 94 random steps of this kind, a second search with two to four times the tries found a path more than 0.1 eV lower, or one with no barrier, in 6, where barriers averaged 1.0 eV. Six slower ones hadn't ended, and neither search can find a mechanism that wasn't among its routes.", "On our structures, mostly of non-metals, VASP's single points repeated 133 of r²SCAN+rVV10's barriers to 0.008 eV on average (1% of their mean size), and 159 reaction energies to 0.012 eV (1%). A finer k-mesh moved such values by under 0.01 eV on average (under 1%), and by 0.17 eV at most.", "Energies are electronic ones, extrapolated to no smearing, with no zero-point, thermal or entropy terms and no spin–orbit coupling. They hold for this slab and coverage, and the slab's size wasn't varied for this case."], "reacting_bonds": {"site_and_mechanism": "SiH₂Cl goes to the Si rest atom and Cl to the Si adatom", "bonds_to_form": ["Si112–Si3", "Cl113–Si110"], "bonds_to_break": ["Si112–Cl113"]}, "outcome": "One saddle was found on the path.", "values": [{"quantity": "barrier", "definition": "The energy of the saddle less that of the path's start.", "eV": {"r²SCAN+rVV10": 0.28, "HSE06-D3(BJ)": 0.26, "rev-vdW-DF2": 0.26, "RPBE": 0.46}, "agreement": "The slab's 3 methods with dispersion span 0.02 eV, or 7% of r²SCAN+rVV10's value.", "zero_point_term_to_add_eV": {"r²SCAN+rVV10": -0.01}}, {"quantity": "saddle's energy from the gas", "definition": "The energy of the saddle less that of the reactants apart. It's negative where the saddle lies below the gas's level.", "eV": {"r²SCAN+rVV10": -0.09, "HSE06-D3(BJ)": -0.26, "rev-vdW-DF2": -0.12, "RPBE": 0.64}, "agreement": "The slab's 3 methods with dispersion agree on the sign, and span 0.17 eV. RPBE, without dispersion, has the opposite sign to r²SCAN+rVV10.", "zero_point_term_to_add_eV": {"r²SCAN+rVV10": 0.0}}, {"quantity": "reverse barrier", "definition": "The energy of the saddle less that of the path's end.", "eV": {"r²SCAN+rVV10": 2.01, "HSE06-D3(BJ)": 2.14, "rev-vdW-DF2": 1.82, "RPBE": 2.03}, "agreement": "The slab's 3 methods with dispersion span 0.32 eV, or 16% of r²SCAN+rVV10's value.", "zero_point_term_to_add_eV": {"r²SCAN+rVV10": -0.03}}, {"quantity": "largest rise", "definition": "Each method's own largest rise from one state to a later one, between the reactants and the products, among the states that it calculated. In r²SCAN+rVV10 it's from the path's start to the saddle.", "eV": {"r²SCAN+rVV10": 0.28, "HSE06-D3(BJ)": 0.26, "rev-vdW-DF2": 0.26, "RPBE": 0.64}, "agreement": "The slab's 3 methods with dispersion span 0.02 eV, or 7% of r²SCAN+rVV10's value.", "zero_point_term_to_add_eV": {"r²SCAN+rVV10": -0.01}}, {"quantity": "adsorption energy", "definition": "The energy of the path's start less that of the reactants apart. It's negative where the gas binds, before it reacts. Only places near the reacting sites were searched.", "eV": {"r²SCAN+rVV10": -0.37, "HSE06-D3(BJ)": -0.52, "rev-vdW-DF2": -0.38, "RPBE": 0.18}, "agreement": "The slab's 3 methods with dispersion agree on the sign, and span 0.15 eV, or 41% of r²SCAN+rVV10's value. RPBE, without dispersion, has the opposite sign to r²SCAN+rVV10.", "zero_point_term_to_add_eV": {"r²SCAN+rVV10": 0.01}}, {"quantity": "reaction energy", "definition": "The energy of the path's end less that of the reactants apart. It's negative where the step releases energy. The product is the minimum in which this path ends, and may not be the lowest.", "eV": {"r²SCAN+rVV10": -2.11, "HSE06-D3(BJ)": -2.4, "rev-vdW-DF2": -1.94, "RPBE": -1.4}, "agreement": "The slab's 3 methods with dispersion agree on the sign, and span 0.46 eV, or 22% of r²SCAN+rVV10's value. RPBE, without dispersion, has the same sign as r²SCAN+rVV10.", "zero_point_term_to_add_eV": {"r²SCAN+rVV10": 0.03}}], "rate_constants": {"about": "log₁₀ of rates in s⁻¹ over one saddle at one site, by harmonic transition-state theory. Each takes its method's energies, and r²SCAN+rVV10's quantum vibrations of the atoms that the zero-point terms cover, with those under 50 cm⁻¹ raised to that. The spread is that of the methods with dispersion. It isn't the whole error, since tunnelling, other paths, anharmonic motion and the other atoms' entropy are left out. None is given where a barrier is too low for the theory, or from a molecule that the method binds by under 3kT. They haven't been checked against measurements, and aren't rates of growth or etching.", "tables": [{"of": "From the gas over the saddle. It's for a free site and an ideal gas at 1 Torr, and holds while adsorbed molecules mostly desorb again. None is given where they would mostly fill the site.", "rates": [{"celsius": 400, "log10_per_second": {"r²SCAN+rVV10": 1.5, "HSE06-D3(BJ)": 2.7, "rev-vdW-DF2": 1.7, "RPBE": -4.0}, "spread_in_decades": 1.2}, {"celsius": 600, "log10_per_second": {"r²SCAN+rVV10": 1.6, "HSE06-D3(BJ)": 2.5, "rev-vdW-DF2": 1.7, "RPBE": -2.7}, "spread_in_decades": 0.9}, {"celsius": 800, "log10_per_second": {"r²SCAN+rVV10": 1.6, "HSE06-D3(BJ)": 2.4, "rev-vdW-DF2": 1.8, "RPBE": -1.8}, "spread_in_decades": 0.8}, {"celsius": 1000, "log10_per_second": {"r²SCAN+rVV10": 1.7, "HSE06-D3(BJ)": 2.3, "rev-vdW-DF2": 1.8, "RPBE": -1.2}, "spread_in_decades": 0.6}]}, {"of": "From the path's start over the saddle. The molecule can desorb instead, so this doesn't rank gases by how readily they react.", "rates": [{"celsius": 400, "log10_per_second": {"r²SCAN+rVV10": 9.6, "HSE06-D3(BJ)": 9.7, "rev-vdW-DF2": 9.7, "RPBE": null}, "spread_in_decades": 0.1}, {"celsius": 600, "log10_per_second": {"r²SCAN+rVV10": 10.0, "HSE06-D3(BJ)": 10.1, "rev-vdW-DF2": 10.1, "RPBE": null}, "spread_in_decades": 0.1}, {"celsius": 800, "log10_per_second": {"r²SCAN+rVV10": 10.3, "HSE06-D3(BJ)": 10.4, "rev-vdW-DF2": 10.4, "RPBE": null}, "spread_in_decades": 0.1}, {"celsius": 1000, "log10_per_second": {"r²SCAN+rVV10": 10.5, "HSE06-D3(BJ)": 10.6, "rev-vdW-DF2": 10.6, "RPBE": null}, "spread_in_decades": 0.1}]}, {"of": "Backwards from the path's end over the saddle.", "rates": [{"celsius": 400, "log10_per_second": {"r²SCAN+rVV10": -2.3, "HSE06-D3(BJ)": -3.3, "rev-vdW-DF2": -0.9, "RPBE": -2.5}, "spread_in_decades": 2.4}, {"celsius": 600, "log10_per_second": {"r²SCAN+rVV10": 1.1, "HSE06-D3(BJ)": 0.3, "rev-vdW-DF2": 2.2, "RPBE": 1.0}, "spread_in_decades": 1.9}, {"celsius": 800, "log10_per_second": {"r²SCAN+rVV10": 3.2, "HSE06-D3(BJ)": 2.6, "rev-vdW-DF2": 4.2, "RPBE": 3.1}, "spread_in_decades": 1.6}, {"celsius": 1000, "log10_per_second": {"r²SCAN+rVV10": 4.7, "HSE06-D3(BJ)": 4.2, "rev-vdW-DF2": 5.5, "RPBE": 4.6}, "spread_in_decades": 1.3}]}]}, "states": {"about": "All of these are r²SCAN+rVV10's, unless a key names another method. An atom's number is its place in the cell, and a bonded neighbour is any atom within about 1.3 times the sum of the covalent radii, which at a saddle can be a mere contact. Energies count from the surface before the step, with any arriving gas far away. An imaginary wavenumber is from DFT's curvature along a direction that the optimiser's model gave, so its size is a lower limit. Stiff vibrations are the harmonic ones above 1300 cm⁻¹, of the atoms around the reacting bonds alone. Bader's charges are left out where their basins were doubtful, and on a slab with covalent bonds between like atoms, where their signs can mislead. Löwdin's are on another scale, and are too positive by the electrons that their orbitals miss, as their mean shows. A slab's gap and edges are those of the whole thin slab at its k-points, surface states and underside included, so they aren't the material's own. Those points omit Γ, so they can overstate even the slab's gap, and serve only to compare states. Where a molecule has no bound empty level, its LUMO is a state of its box. The dipole is the whole cell's, and is positive where its positive end is on top.", "in_order": [{"state": "the surface before the step", "is": "a minimum", "bonded_neighbours_Å": {"Si3": "Si15 2.35, Si17 2.35, Si14 2.35", "Si110": "Si16 2.40, Si2 2.46, Si4 2.47, Si6 2.47"}, "loewdin_charges_e": {"Si3": -0.18, "Si110": 0.15, "mean of all atoms": 0.04}, "gap_eV": {"r²SCAN+rVV10": 0.8, "HSE06-D3(BJ)": 1.12}, "band_edges_from_the_vacuum_eV": {"r²SCAN+rVV10": {"highest_filled": -5.12, "lowest_empty": -4.32}, "HSE06-D3(BJ)": {"highest_filled": -5.25, "lowest_empty": -4.12}}, "dipole_e_Å": -0.23}, {"state": "the arriving gas", "is": "a molecule of SiH₂Cl₂", "lengths_Å": {"Si112–Cl113": 2.04}, "stiff_vibrations_per_cm": [2268, 2280], "bonded_neighbours_Å": {"Si112": "H115 1.47, H116 1.47, Cl113 2.04, Cl114 2.04", "Cl113": "Si112 2.04"}, "loewdin_charges_e": {"Si112": 0.97, "Cl113": -0.24, "mean of all atoms": 0.07}, "homo_lumo_gap_eV": {"r²SCAN+rVV10": 7.38, "HSE06-D3(BJ)": 8.03}}, {"state": "the path's start", "is": "a minimum", "energy_eV": -0.37, "lengths_Å": {"Si112–Si3": 4.3, "Cl113–Si110": 6.87, "Si112–Cl113": 2.04}, "stiff_vibrations_per_cm": [2263, 2279], "bonded_neighbours_Å": {"Si3": "Si14 2.36, Si17 2.36, Si15 2.36", "Si110": "Si16 2.40, Si4 2.47, Si2 2.47, Si6 2.47", "Si112": "H116 1.47, H115 1.47, Cl113 2.04, Cl114 2.05", "Cl113": "Si112 2.04"}, "loewdin_charges_e": {"Si3": -0.19, "Si110": 0.15, "Si112": 0.95, "Cl113": -0.22, "mean of all atoms": 0.04}, "gap_eV": {"r²SCAN+rVV10": 0.79, "HSE06-D3(BJ)": 1.11}, "dipole_e_Å": -0.07}, {"state": "the saddle", "is": "a saddle", "energy_eV": -0.09, "lengths_Å": {"Si112–Si3": 2.59, "Cl113–Si110": 3.45, "Si112–Cl113": 2.16}, "angles_deg": {"Cl113–Si112–Si3": 86, "Si112–Cl113–Si110": 115}, "imaginary_wavenumber_per_cm": 54, "stiff_vibrations_per_cm": [2072, 2166], "bonded_neighbours_Å": {"Si3": "Si15 2.34, Si14 2.35, Si17 2.35, Si112 2.59", "Si110": "Si16 2.42, Si2 2.45, Si4 2.47, Si6 2.47", "Si112": "H115 1.49, H116 1.50, Cl113 2.16, Cl114 2.16, Si3 2.59", "Cl113": "Si112 2.16"}, "loewdin_charges_e": {"Si3": -0.04, "Si110": 0.2, "Si112": 0.74, "Cl113": -0.31, "mean of all atoms": 0.04}, "gap_eV": {"r²SCAN+rVV10": 0.8, "HSE06-D3(BJ)": 1.12}, "dipole_e_Å": -0.7}, {"state": "the path's end", "is": "a minimum", "energy_eV": -2.11, "lengths_Å": {"Si112–Si3": 2.35, "Cl113–Si110": 2.07, "Si112–Cl113": 4.42}, "stiff_vibrations_per_cm": [2203, 2217], "bonded_neighbours_Å": {"Si3": "Si14 2.34, Si17 2.34, Si15 2.34, Si112 2.35", "Si110": "Cl113 2.07, Si2 2.45, Si6 2.45, Si4 2.46, Si16 2.64", "Si112": "H115 1.48, H116 1.48, Cl114 2.07, Si3 2.35", "Cl113": "Si110 2.07"}, "loewdin_charges_e": {"Si3": -0.01, "Si110": 0.4, "Si112": 0.63, "Cl113": -0.22, "mean of all atoms": 0.04}, "gap_eV": {"r²SCAN+rVV10": 0.71, "HSE06-D3(BJ)": 1.03}, "dipole_e_Å": -0.36}]}, "structures": {"about": "Positions in Å of the reacting groups and the atoms that hold them, with the vacuum along +z. The slab is periodic in its plane, so two bonded atoms may be printed a cell apart. The minima and saddles are r²SCAN+rVV10's.", "the path's start": "Si2 8.93 0.10 17.57; Si3 5.54 1.93 18.18; Si4 12.09 1.92 17.57; Si6 8.93 3.75 17.57; Si14 6.58 0.13 17.06; Si15 3.47 1.93 17.05; Si16 9.98 1.93 16.45; Si17 6.58 3.72 17.06; Si110 9.98 1.93 18.85; Si112 2.99 2.15 21.63; Cl113 3.96 0.35 21.75; Cl114 1.29 1.95 20.50; H115 2.57 2.53 22.99; H116 3.87 3.13 20.99", "the saddle": "Si2 8.95 0.09 17.57; Si3 5.52 1.92 18.00; Si4 12.09 1.92 17.58; Si6 8.94 3.74 17.60; Si14 6.62 0.07 17.05; Si15 3.39 1.93 17.02; Si16 9.98 1.93 16.45; Si17 6.61 3.77 17.04; Si110 9.99 1.90 18.87; Si112 5.54 2.37 20.55; Cl113 7.18 0.97 20.63; Cl114 3.41 2.02 20.51; H115 5.52 2.48 22.03; H116 5.95 3.76 20.15", "the path's end": "Si2 9.00 0.16 17.65; Si3 5.55 1.92 17.75; Si4 12.00 1.92 17.65; Si6 9.00 3.68 17.64; Si14 6.68 0.02 17.01; Si15 3.33 1.92 17.01; Si16 9.98 1.92 16.41; Si17 6.68 3.83 17.01; Si110 9.97 1.92 19.05; Si112 5.61 1.92 20.10; Cl113 9.90 1.93 21.12; Cl114 3.67 1.94 20.84; H115 6.27 0.70 20.62; H116 6.29 3.13 20.62"}, "run_times": ["relaxations with the learned potential PET-MAD and D3(BJ) (111 atoms): 31 s on 8 vCPUs (AMD EPYC).", "search for the step's paths with the learned potential PET-MAD and D3(BJ) (116 atoms): 2,149 s on 16 vCPUs (AMD EPYC).", "r²SCAN+rVV10 relaxation in our DFT code, with the learned potential PET-MAD choosing the steps, 4 runs (111 to 116 atoms): 46 to 173 s each on 16 vCPUs (AMD EPYC).", "r²SCAN+rVV10 single point in our DFT code, with a search for lower electronic states, 7 runs (111 to 116 atoms): 126 to 302 s each on 16 vCPUs (AMD EPYC).", "r²SCAN+rVV10 relaxation of a molecule in our DFT code, with the learned potential PET-MAD choosing the steps (5 atoms): 17 s on 8 vCPUs (AMD EPYC).", "r²SCAN+rVV10 single point of a molecule in our DFT code, with a search for lower electronic states (5 atoms): 21 s on 8 vCPUs (AMD EPYC).", "r²SCAN+rVV10 search for saddles and their ends in our DFT code, with the learned potential PET-MAD choosing the steps (116 atoms): 1,150 s on 16 vCPUs (AMD EPYC).", "rev-vdW-DF2 single point of a molecule in our DFT code, with a search for lower electronic states (5 atoms): 11 s on 8 vCPUs (AMD EPYC).", "RPBE single point of a molecule in our DFT code, with a search for lower electronic states (5 atoms): 7 s on 8 vCPUs (AMD EPYC).", "HSE06-D3(BJ) single point of a molecule in our DFT code, with a search for lower electronic states (5 atoms): 16 s on 8 vCPUs (AMD EPYC).", "rev-vdW-DF2 single point in our DFT code, with a search for lower electronic states (111 atoms): 88 s on 16 vCPUs (AMD EPYC).", "RPBE single point in our DFT code, with a search for lower electronic states (111 atoms): 73 s on 16 vCPUs (AMD EPYC).", "HSE06-D3(BJ) single point in our DFT code, with a search for lower electronic states (111 atoms): 20 s on one H200.", "rev-vdW-DF2 single points on 3 structures in our DFT code, with a search for lower electronic states (116 atoms): 513 s on 16 vCPUs (AMD EPYC).", "RPBE single points on 3 structures in our DFT code, with a search for lower electronic states (116 atoms): 442 s on 16 vCPUs (AMD EPYC).", "HSE06-D3(BJ) single points on 3 structures in our DFT code, with a search for lower electronic states (116 atoms): 63 s on one H200.", "r²SCAN+rVV10 force constants by finite differences in our DFT code, 4 runs (111 to 116 atoms): 598 to 1,578 s each on 16 vCPUs (AMD EPYC).", "r²SCAN+rVV10 force constants by finite differences in our DFT code (5 atoms): 58 s on 8 vCPUs (AMD EPYC)."]}